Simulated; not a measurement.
{"formula": "Cs2NaGaF6", "space_group": "R-3m", "property": "electric field gradients and quadrupole couplings", "method": {"name": "r²SCAN", "program": "dft", "known_error": "In our tests on 74 crystals, 83 quadrupole couplings of various elements lay typically 10% from the measured ones, and within 25% four times in five, though small ones can be far off."}, "notes": ["The gradients are for atoms at rest. Vzz is the tensor's principal value of largest size. A coupling is the size of eQVzz/h, for the isotope's tabulated quadrupole moment Q (Stone, IAEA, INDC(NDS)-0833, 2021). A site's number counts its element's sites in the structure's order.", "The remaining notes are on the crystal's structure and ground state.", "The gap of a halide in r²SCAN is typically 25 to 35% too narrow, by our tests."], "structure": {"cell": {"a": 6.227, "c": 30.17}, "sites": [["Cs", "6c", 0, 0, 0.1278], ["Cs", "6c", 0, 0, 0.2818], ["Na", "6c", 0, 0, 0.403], ["Ga", "3a", 0, 0, 0], ["Ga", "3b", 0, 0, 0.5], ["F", "18h", 0.1411, 0.8589, 0.4621], ["F", "18h", 0.1458, 0.8542, 0.036]], "relaxed_in": "r²SCAN", "starting_structure": "a calculated one from the Materials Project"}, "values": {"sites": {"Cs1": {"Vzz_1e21_V_per_m2": 0.55, "asymmetry": 0.0, "isotope": "133Cs", "quadrupole_coupling_size_MHz": 0.045, "highest_NQR_line_MHz": 0.01}, "Cs2": {"Vzz_1e21_V_per_m2": 2.76, "asymmetry": 0.0, "isotope": "133Cs", "quadrupole_coupling_size_MHz": 0.229, "highest_NQR_line_MHz": 0.049}, "Na": {"Vzz_1e21_V_per_m2": -0.025, "asymmetry": 0.0, "isotope": "23Na", "quadrupole_coupling_size_MHz": 0.064, "highest_NQR_line_MHz": 0.032}, "Ga1": {"Vzz_1e21_V_per_m2": 0.61, "asymmetry": 0.0, "Vzz_axis": "along c", "isotope": "69Ga", "quadrupole_coupling_size_MHz": 2.51, "highest_NQR_line_MHz": 1.25}, "Ga2": {"Vzz_1e21_V_per_m2": -1.24, "asymmetry": 0.0, "Vzz_axis": "along c", "isotope": "69Ga", "quadrupole_coupling_size_MHz": 5.12, "highest_NQR_line_MHz": 2.56}, "F1": {"Vzz_1e21_V_per_m2": 8.26, "asymmetry": 0.11}, "F2": {"Vzz_1e21_V_per_m2": 8.81, "asymmetry": 0.01}}}, "ground_state": {"method": "r²SCAN", "program": "dft", "energy_above_hull_meV_per_atom": 0, "magnetic_order": "none"}, "notes_on_the_results": {"notes": ["By Löwdin's projections, Ga1's p orbital along the axis of Vzz holds 0.38 electrons, and the two across it 0.38 each on average; Ga2's p orbital along the axis of Vzz holds 0.40 electrons, and the two across it 0.39 each on average. These counts move charge from anions to cations, so they compare only between sites with like neighbours, and to about 0.03 electron. In our tests an imbalance of under 0.2 electron followed the gradient poorly."]}, "run_times": {"this_property": ["r²SCAN single point with electric field gradients (20 atoms, 108 k-points): 10 s on 4 vCPUs (AMD EPYC).", "r²SCAN single point (20 atoms, 108 k-points): 13 s on 4 vCPUs (AMD EPYC).", "Together these used 92 vCPU-seconds."]}}